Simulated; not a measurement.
{"formula": "ScRuPtAl", "space_group": "F-43m", "property": "optical response and colour of a metal", "method": {"name": "r²SCAN", "program": "dft", "known_error": "In our tests on 21 metals, its reflectance near 633 nm missed the measured one by 4 percentage points in the median, but by 19 to 28 in copper, TiN and AuAl₂, and in an earlier test by 38 in VN."}, "notes": ["The spectrum is that of independent particles, without local fields or spin–orbit coupling. The free electrons' damping isn't calculated, but taken as 0.1 eV. The transitions between bands are smeared by 0.1 eV, and their lifetimes, which would smooth peaks and dips, are left out.", "A reflectance is a flat surface's at normal incidence, and the colour is that of its mirror reflection in daylight. They and ε are means over polarisations. The film is free-standing and has that mean ε, and the sunlight is AM1.5G. The sphere is far smaller than the wavelength, and a value for a range is a mean over photon energy. The dip is the lowest clear local minimum from 390 to 750 nm, and its place is only rough.", "The lowest plasmon is taken as the first energy at which ε₁ rises through zero with an ε₂ under 2, or under 5 if that zero is sharp. The strongest peak of energy loss can lie far higher. Over 8 eV ε₁ often grazes zero, so the plasmon can be many eV wide, and another zero could have counted. Its energy hasn't been tested against measurement."], "structure": {"cell": {"a": 6.227}, "sites": [["Sc", "4a", 0, 0, 0], ["Ru", "4c", 0.25, 0.25, 0.25], ["Pt", "4d", 0.75, 0.75, 0.75], ["Al", "4b", 0.5, 0.5, 0.5]], "relaxed_in": "r²SCAN", "starting_structure": "a calculated one from the Alexandria database"}, "values": {"unscreened_plasma_energy_of_free_electrons_eV": 2.2, "lowest_plasmon_eV": 16.08, "interband_onset_eV": null, "reflectance_percent": {"450 nm": 39, "550 nm": 40, "633 nm": 54, "650 nm": 55}, "permittivity_at_633_nm": {"ε1": -2.9, "ε2": 16}, "dip_in_reflectance": {"wavelength_nm": 480, "reflectance_percent": 38}, "interband_ε2": {"0.5 eV": 62, "0.75 eV": 53, "1 eV": 44, "1.25 eV": 36, "1.5 eV": 28, "2 eV": 15, "3 eV": 13, "5 eV": 14}, "plasmonic_quality_−ε1/ε2_at_633_nm": 0.18, "colour_CIELAB": {"L*": 72, "a*": 8, "b*": 5, "C*": 10}, "sunlight_absorbed_by_an_opaque_piece_percent": 46, "daylight_through_a_10_nm_film_percent": 35, "absorption_of_a_small_sphere_in_water_um2_per_um3": {"400 to 700 nm": 15, "700 to 1350 nm": 4.7}, "mean_interband_ε2_from_800_to_2500_nm": 44}, "ground_state": {"method": "r²SCAN", "program": "dft", "energy_above_hull_meV_per_atom": 10, "magnetic_order": "none"}, "notes_on_the_results": {"notes": ["The mean ε₁ first rises through zero at 0.21 eV, but with an ε₂ of 76 that is too damped to count as a plasmon. The lowest zero that is sharp, or has little loss, is the plasmon at 16.08 eV.", "Up to 8 eV, the mean ε₂ of the transitions between bands has local peaks of 62 at 0.6 eV and 15 at 3.8 eV. It is already over 1 at 0.3 eV, the lowest energy that is looked at, so no onset is given. A clear window, in which it stays under 1 just above the plasmon, is looked for only where the plasmon lies under 5 eV.", "Between 0.5 and 5 eV, a small sphere of it in water absorbs with its most prominent peak at 2.16 eV, where its cross-section for each volume is 18 μm² per μm³ and ε is 0.50 + 12i. By 5 eV that cross-section has risen further, to 37. The sphere's plasmon needs ε₁ near −3.5 and a small ε₂."]}, "run_times": {"this_property": ["r²SCAN single point with independent-particle optics (4 atoms, 1,024 k-points, 60 bands, k·p interpolation between the k-points): 20 s on 4 vCPUs (AMD EPYC)."]}}